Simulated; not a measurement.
{"formula": "Ag2InGaTe4", "space_group": "I-4", "property": "point defect", "of": {"defect": "Mg on In's site"}, "method": {"name": "r²SCAN+rVV10 supercell at one k-point, searched from several starting structures in PBEsol, corrected for its size, and set against HSE06's band edges", "program": "VASP 6.6.1, with our DFT code for the band edges and the permittivity, and pydefect 0.10.1 for the correction", "known_error": "Twenty-four acceptors' levels were 0.26 eV from measured ones on average, and mostly too deep; formation energies were 0.5 eV off for Schottky and Frenkel pairs, nearly all in halides, and a like calculation of neutral oxygen vacancies was 0.8 eV off."}, "notes": ["Charges from +1 to −1 were calculated, in a supercell of 48 atoms whose images lie 11.9 Å apart. There, at one mean-value k-point, away from Γ, VASP relaxed eight defect structures with PBEsol, and then, with r²SCAN+rVV10, the best at each charge that the defect held. A relaxation stops, often at its first step in the second functional, once it is predicted to gain under 4 meV more in the first or 8 meV in the second, and that gain is counted. One that runs out of steps may have up to 50 meV left. The size correction (after Kumagai and Oba) uses a static permittivity of 11.9 to 12.5 by axis.", "Only the nearest neighbours are listed, so longer bonds may be left out.", "The remaining notes are on the crystal's structure and ground state.", "r²SCAN+rVV10 puts Cu's and Ag's filled d levels too high, so such a compound's gap is typically 0.6 to 1.1 eV too narrow, and can close.", "With spin–orbit coupling a gap in r²SCAN+rVV10 is usually too narrow, so it needn't be nearer the real one than the gap without."], "values": {"host_band_gap_eV": 1.13, "stable_charges": [0, -1], "transition_levels": [{"charges": "0/-1", "above_valence_band_eV": 0.04, "below_conduction_band_eV": 1.09, "kind": "shallow acceptor"}], "formation_energy_with_fermi_level_at_valence_band_top_eV": {"0": 0.71, "-1": 0.75}, "formation_energy_with_fermi_level_in_mid_gap_eV": 0.18, "growth_for_these_energies": {"favours_the_defect": "most", "chemical_potentials_from_elements_at_0_K_eV": {"Mg": -1.97, "In": -1.05}, "in_equilibrium_with": ["solid AgInTe₂ from the Materials Project", "solid Ag₂Te from the Materials Project", "solid MgTe from the Materials Project", "solid MgTe₂ from the Materials Project"]}}, "structure": {"cell": {"a": 6.398, "c": 12.418}, "sites": [["Ag", "2a", 0, 0, 0], ["Ag", "2c", 0, 0.5, 0.25], ["In", "2b", 0, 0, 0.5], ["Ga", "2d", 0, 0.5, 0.75], ["Te", "8g", 0.2373, 0.2573, 0.8697]], "relaxed_in": "r²SCAN+rVV10", "starting_structure": "a calculated one from the Materials Project"}, "ground_state": {"method": "r²SCAN+rVV10", "program": "our DFT code", "energy_above_hull_meV_per_atom": 2, "magnetic_order": "none"}, "notes_on_the_results": {"notes": ["Aligned by the mean electrostatic potential, HSE06's valence-band top lies 0.27 eV below r²SCAN+rVV10's, and its conduction-band bottom 0.20 eV above r²SCAN+rVV10's, whose gap is 0.67 eV with the supercell's settings. These values leave out spin–orbit coupling, which narrows the ground state's gap by 0.19 eV. Unless it is said below, a deep level stays put while those edges move, so its depth changes by that edge's shift.", "The level (0/−1) is shallow: no deeper state of its hole was found by a search that began in PBEsol, and a hydrogen-like model with a calculated band mass of 0.44 free-electron masses binds it by roughly 0.041 eV.", "At a charge of −1, it has 4 Te at 2.76 Å, where In had 4 Te at 2.80 Å.", "These energies put the crystal 2 meV per atom above its competing phases of other formulas, which is within the functional's error, so it is taken as level with them, which narrows the chemical potentials' range or fixes them.", "With the Fermi level less than 0.38 eV below the conduction-band bottom its energy is below zero, so it would form until it had pushed the Fermi level back."]}, "run_times": {"this_property": ["Our DFT code, r²SCAN single point, 2 runs (8 atoms): 10 s (36 k-points) and 18 s (144 k-points) on 4 vCPUs (AMD EPYC).", "Our DFT code, r²SCAN single point with band energies, 3 runs (8 atoms): from 9 s (75 k-points, bands at 4 k-points) to 27 s (5×5×5 k-mesh, bands at 80 k-points) on 4 vCPUs (AMD EPYC), summing to 49 s.", "Our DFT code, HSE06 single point, 2 runs (8 atoms, 75 k-points): 35 to 38 s each on 16 vCPUs (AMD EPYC).", "Our DFT code, r²SCAN DFPT Γ-point phonons, permittivity and Born charges with their ground state (8 atoms, 144 k-points, further k-points of its own for the field's response): 1.9 min on 16 vCPUs (AMD EPYC).", "pydefect, finite-size charge corrections, 7 runs: 2 to 3 s each on 4 vCPUs (AMD EPYC), summing to 19 s.", "Its runs, timed or not, include those on the perfect crystal, and any on an element, but not those behind its hull of competing phases."]}}